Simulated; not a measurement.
{"formula": "HfN", "space_group": "Fm-3m", "property": "sound speeds, the Debye temperature, and rough estimates of the thermal conductivity", "method": {"name": "Christoffel's equation for sound, starting from the crystal as relaxed in BLYP", "program": "dft", "run_in": "BLYP", "by_quantity": ["Debye temperature, longitudinal speed of sound, transverse speed of sound: BLYP, from the elastic constants"], "in_general": "The elastic constants, from strained cells in the ground state's own method, give the speeds and the Debye temperature. Cahill's model gives the conductivity of a glass, and Slack's formula a rough one for the crystal, with no scattering calculated and the anharmonicity guessed from Poisson's ratio. In our test on 51 measured crystals, with r²SCAN's elastic constants, Slack's was typically off by a factor of 2.6, either way. The ground state's own program gives the stresses. Our own scripts fit the elastic constants to them, and apply the published formulas."}, "structure": {"cell": {"a": 4.596}, "sites": [["Hf", "4a", 0, 0, 0], ["N", "4b", 0.5, 0.5, 0.5]], "relaxed_in": "BLYP", "starting_structure": "a measured one from the Crystallography Open Database"}, "values": {"longitudinal_sound_speed_of_a_polycrystal_in_km/s": 5.71, "shear_sound_speed_of_a_polycrystal_in_km/s": 3.23, "Debye_mean_of_the_sound_speeds_in_km/s": 3.56, "highest_sound_speed_in_any_direction_in_km/s": 6.23, "lowest_sound_speed_in_any_direction_in_km/s": 2.85, "acoustic_impedance_of_a_polycrystal_in_MRayl": 75.3, "Debye_temperature_from_the_elastic_constants_in_K": 462, "least_lattice_thermal_conductivity_at_300_K_by_Cahill's_model_in_W/(m_K)": 1.1, "lattice_thermal_conductivity_at_300_K_by_Slack's_formula_in_W/(m_K)": null}, "notes_on_the_results": {"notes": ["Sound, from the elastic constants by the DFT code's BLYP: in a polycrystal 5.71 km/s lengthwise and 3.23 in shear, from a bulk modulus of 246 GPa, a shear modulus of 138 GPa and a density of 13.17 g/cm³. Its acoustic impedance is 75.3 MRayl.", "The three waves' speeds in km/s are 6.23, 2.85 and 2.85 along a. Over all directions they range from 2.85 to 6.23.", "Debye temperature: 462 K, from a mean speed of 3.56 km/s, which is over the single crystal's directions and weights the slowest waves most.", "Cahill's model gives 1.10 W/(m K) at 300 K for the conductivity that its lattice would have as a glass, which is roughly the least that it could have.", "In BLYP it is a metal, whose electrons carry and scatter heat, so Slack's estimate is left out."]}, "run_times": {"this_calculation": ["BLYP relaxation in a fixed cell for the elastic constants, 2 runs (2 atoms, 25×25×25 k-mesh, 1 step): 5 s each on 16 vCPUs (Intel Xeon)."]}}